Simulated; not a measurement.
{"formula": "Mg5In2Sn", "space_group": "I4/mmm", "property": "plasma frequency and Fermi velocity", "method": {"name": "r²SCAN", "program": "The DFT code and BoltzTraP2 26.3.1", "known_error": "In our tests on 28 metals, its plasma frequencies missed the measured ones by 13% in the median and were mostly too high, most of all in the magnets Fe and FeSn, at 1.7 and 2.6 times the measured."}, "notes": ["BoltzTraP2 interpolated the bands from 712 irreducible k-points. The sums over the Fermi surface are at 300 K, without spin–orbit coupling. The plasma frequency is Drude's, unscreened. All electrons are taken to have one mean free path λ, which isn't calculated. Correlations that make electrons heavier are left out."], "values": {"plasma_frequency_eV": 6.92, "rms_fermi_velocity_1e5_m_per_s": 10.5, "resistivity_times_mean_free_path_1e-16_ohm_m2": 11.5, "lowest_plasma_frequency_eV": 5.87, "highest_plasma_frequency_eV": 7.39, "resistivity_times_mean_free_path_along_best_axis_1e-16_ohm_m2": 10.4, "resistivity_times_mean_free_path_along_worst_axis_1e-16_ohm_m2": 14.9}, "structure": {"cell": {"a": 4.516, "c": 17.626}, "sites": [["Mg", "2a", 0, 0, 0], ["Mg", "8g", 0, 0.5, 0.1254], ["In", "4e", 0, 0, 0.2475], ["Sn", "2b", 0, 0, 0.5]], "relaxed_in": "r²SCAN", "starting_structure": "a calculated one from the Alexandria database"}, "ground_state": {"method": "r²SCAN", "program": "dft", "energy_above_hull_meV_per_atom": 55, "magnetic_order": "none"}, "notes_on_the_results": {"notes": ["The plasma frequency is 7.39 eV in the ab plane and 5.87 along c, with a root mean square of 6.92. On their own k-mesh, these sums have 0.37 states per eV and atom at the Fermi level.", "The resistivity times λ is 10.4 × 10⁻¹⁶ Ω m² in the ab plane and 14.9 along c, with a harmonic mean of 11.5."]}, "run_times": {"this_property": ["r²SCAN single point with band energies, 2 runs (8 atoms, 243 k-points): 9 s (bands at 48 k-points) and 9 s (bands at 108 k-points) on 4 vCPUs (AMD EPYC).", "r²SCAN single point with band energies, 5 runs (8 atoms, 243 k-points): from 6 s (bands at 320 k-points) to 12 s (bands at 712 k-points) on 16 vCPUs (AMD EPYC), summing to 43 s.", "BoltzTraP2, band interpolation and Boltzmann transport, 4 runs (8 atoms, 6 bands): from 13 s (264 irreducible k-points) to 19 s (108 irreducible k-points) on 4 vCPUs (AMD EPYC), summing to 61 s.", "Together these used 17 vCPU-minutes."]}}